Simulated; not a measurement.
{"fragment": "CCHC", "formula": "C3H", "face": "Co(0001)", "about": "Part of a network of reactions for the thermal atomic layer deposition of Co on itself. The slab was cut from the crystal at rev-vdW-DF2's lattice (a = 2.478, c = 4.003 Å), and is 6.0 Å thick, with its lowest 50% of atoms held. It's a magnet in rev-vdW-DF2, with up to 1.7 μB on an atom, and the learned potentials that proposed its structures take no spin. In rev-vdW-DF2's tests of this slab with Cl, CO and an adatom, a finer k-mesh than the energies' moved an energy of adsorption by up to 0.02 eV (1.2%), a wider cell (where the site was the same) by 0.01 eV (0.7%), and more held layers by 0.02 eV (0.9%), where the percentages are of those energies' mean size. r²SCAN+rVV10 makes the clean slab a stronger magnet than rev-vdW-DF2 does (1.80 μB an atom against 1.67), and can stand apart on it: counted from CH₄ and H₂, it puts a C atom 0.67 eV higher, against at most 0.13 on the pure metals without spin.", "method": "Plane-wave PAW DFT. rev-vdW-DF2 made the structures and vibrations, from starts that learned potentials proposed, and r²SCAN+rVV10, optB88-vdW and RPBE are single points on those structures. optB88-vdW is close kin to rev-vdW-DF2, so their agreement shows little, and RPBE has no dispersion, so it binds large fragments too weakly. A star marks what is adsorbed. Each fragment is alone in its cell on a clean face, where a film that grows is crowded and rough. Energies are electronic, with no zero-point energy unless they say so. The slab is Co64, with its lowest 32 atoms held, in a cell of 0.85 nm² by 22.5 Å, with a dipole correction. Its k-mesh is 2×2 shifted for structures and 3×3 shifted for energies, which are extrapolated from a Gaussian smearing of 0.2 eV. Each energy had a search for lower electronic states. rev-vdW-DF2's also tested for a magnet, and the other methods have spin only where it found one. Free molecules and solids were relaxed in rev-vdW-DF2 too, in cells and meshes of their own, and each method has one cutoff for them and the slab. Atoms count as bonded within 1.22 times the sum of their covalent radii plus 0.1 Å, and hollows of different stacking aren't told apart. Wavenumbers are with the slab held still, so by the reduced mass the stretch of a bond to one of its atoms is too low, by up to about half where that atom is much the lighter.", "search": "The learned potential PET-MAD relaxed 112 starts, which were made by docking it at random sites. It then tried 64 changes to the lowest. Another learned potential relaxed 144 more starts. DFT relaxed 3 of the proposed structures.", "known_errors": ["Against 9 binding energies of H, O and small molecules on Ru, Rh and Ir, derived from measurements, the mean absolute error was 0.33 eV (29% of the mean size) in rev-vdW-DF2, 0.49 (43%) in r²SCAN+rVV10, 0.33 (29%) in optB88-vdW and 0.29 (25%) in RPBE. In rev-vdW-DF2, all of them were too strong. RPBE's error is mostly that of NH₃ and two alkanes, which it binds too weakly or not at all. In rev-vdW-DF2, 7 differences between them of over 0.2 eV (0.61 on average) were 25% off, and 100% had the right sign. So rev-vdW-DF2 missed our pass mark (0.2 eV and 25%, with differences under 50% off and 85% right in sign). Trends between faces are barely tested. No measured case had a halogen, a precursor or a large ligand, or was on Mo or a compound.", "A random 75 early fragments were searched again, about three times as hard and from another seed. In rev-vdW-DF2 that found a state over 0.1 eV lower (3% of a mean formation energy) in 6 of them, by at most 0.8 eV. The larger ones among them had had about 50 to 65 starts on PET-MAD, where later ones have 112."], "first_starts_that_became_something_else_on_PET-MAD": {"CHCC*": 5}, "formation_energy_eV": {"reaction": "3 CH4(g) → CCHC* + 5.5 H2(g)", "rev-vdW-DF2": 4.09, "r²SCAN+rVV10": 5.08, "optB88-vdW": 4.2, "RPBE": 5.29, "range": "1.20 eV, 26% of their mean size (0.99 eV without RPBE)", "signs": "agree"}, "in_rev-vdW-DF2": {"bonded": "C to 3 Co (×2); C to 1 Co", "bonds_to_the_slab_Å": {"C1–Co(s)": [1.87, 1.89, 1.93], "C2–Co(s)": [2.06], "C4–Co(s)": [1.87, 1.89, 1.93]}, "own_bonds_Å": {"C1–C2": 1.44, "C2–H3": 1.1, "C2–C4": 1.44}, "bader_charge_e": -1.0, "bader_charges_e": {"C1": -0.5, "C2": -0.07, "H3": 0.08, "C4": -0.5}, "work_function_eV": {"clean": 5.21, "with_it": 5.02}, "d_band_centre_of_the_bonded_atoms_when_clean_eV": -1.39, "moment_of_the_cell_μB": {"clean": 106.89, "with_it": 103.81}, "largest_move_of_a_slab_atom_Å": 0.12, "wavenumbers_cm-1": "271 313 379 442 474 498 593 805 1065 1163 1182 3026", "poses_and_their_eV_above_it_on_the_structures_mesh": [["C to 3 Co (×2); C to 1 Co", 0.0], ["C to 3 Co (×2); C to 1 Co", 0.17], ["C to 3 Co (×2)", 0.35]], "structure_Å": "C1 0.00 0.00 1.22; C2 0.25 1.21 1.95; H3 -0.36 1.56 2.80; C4 1.17 2.03 1.22; Co(s) 1.22 -0.79 0.04; Co(s) -0.14 1.44 -0.06; Co(s) -1.31 -0.78 0.12; Co(s) 2.46 1.37 0.04; Co(s) 1.19 3.56 0.12"}, "run_times": ["a search for a fragment's poses with the learned potential PET-MAD (68 atoms): 293 s on 16 vCPUs (AMD EPYC).", "relaxations with a learned potential, and not DFT (68 atoms): 8 s on one shared H100.", "rev-vdW-DF2 relaxation of a slab, 4 runs (64 to 68 atoms): 82 to 242 s each on 16 vCPUs (AMD EPYC, Intel Xeon).", "rev-vdW-DF2 single point on a slab, with a search for lower electronic states, 3 runs (64 to 68 atoms): 138 to 294 s each on 16 vCPUs (AMD EPYC, Intel Xeon).", "r²SCAN+rVV10 single point on a slab, with a search for lower electronic states, 2 runs (64 to 68 atoms): 241 to 791 s each on 16 vCPUs (AMD EPYC, Intel Xeon).", "optB88-vdW single point on a slab, with a search for lower electronic states, 2 runs (64 to 68 atoms): 169 to 277 s each on 16 vCPUs (AMD EPYC, Intel Xeon).", "RPBE single point on a slab, with a search for lower electronic states, 2 runs (64 to 68 atoms): 124 to 127 s each on 16 vCPUs (AMD EPYC).", "rev-vdW-DF2 force constants of an adsorbate by finite differences in the DFT code (68 atoms): 743 s on 16 vCPUs (Intel Xeon)."]}